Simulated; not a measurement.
{"formula": "CsH2PO4", "space_group": "P2_1/m", "property": "sound speeds, the Debye temperature, and rough estimates of the thermal conductivity", "method": {"name": "Christoffel's equation for sound, starting from the crystal as relaxed in BLYP", "program": "dft", "in_general": "The elastic constants, from strained cells in the ground state's own method, give the speeds and the Debye temperature. Cahill's model gives the conductivity of a glass, and Slack's formula a rough one for the crystal, with no scattering calculated and the anharmonicity guessed from Poisson's ratio. In our test on 51 measured crystals, with r²SCAN's elastic constants, Slack's was typically off by a factor of 2.6, either way. The ground state's own program gives the stresses. Our own scripts fit the elastic constants to them, and apply the published formulas.", "caveats": ["In the real crystal, the H of each of the shortest hydrogen bonds lies in one of two places at random. Here it lies midway between them."]}, "caution": "Some of these results are doubtful; see the notes after them.", "values": {"longitudinal_sound_speed_of_a_polycrystal_in_km/s": null, "shear_sound_speed_of_a_polycrystal_in_km/s": null, "Debye_mean_of_the_sound_speeds_in_km/s": null, "highest_sound_speed_in_any_direction_in_km/s": null, "lowest_sound_speed_in_any_direction_in_km/s": null, "acoustic_impedance_of_a_polycrystal_in_MRayl": null, "Debye_temperature_from_the_elastic_constants_in_K": null, "least_lattice_thermal_conductivity_at_300_K_by_Cahill's_model_in_W/(m_K)": null, "lattice_thermal_conductivity_at_300_K_by_Slack's_formula_in_W/(m_K)": null}, "structure": {"cell": {"a": 5.038, "b": 6.598, "c": 8.275, "beta": 109.5}, "sites": [["Cs", "2e", 0.4405, 0.25, 0.7301], ["H", "2a", 0, 0, 0], ["H", "2e", 0.6869, 0.25, 0.3375], ["P", "2e", 0.0379, 0.25, 0.2258], ["O", "2e", 0.3541, 0.25, 0.3163], ["O", "2e", 0.8985, 0.25, 0.3748], ["O", "4f", 0.0759, 0.555, 0.8827]], "relaxed_in": "BLYP", "starting_structure": "a calculated one from the Materials Project"}, "notes_on_the_results": {"notes": ["Sound, from the elastic constants by the DFT code's BLYP: there are no speeds to give.", "Stiffness: a strain of about 1% moves atoms by up to 0.33 Å, too far for the stresses to be taken as linear in it, so there are no reliable elastic constants. The crystal is very soft along that motion, or unstable. Atoms of the site O3 move furthest, one of them roughly along [1−11], under the strain ε₂ = +1%, ε₄ = −1.5% (x along a and y in the plane of a and b).", "A linear fit to the stresses all the same gives, in GPa, C₁₁ = 65.0, C₁₂ = 8.3, C₁₃ = 8.7, C₂₂ = 20.4, C₂₃ = 12.0, C₃₃ = 25.2, C₄₄ = −0.2, C₅₅ = 4.6, C₆₆ = 2.4, C₁₅ = 2.7, C₂₅ = −2.4, C₃₅ = 1.2, C₄₆ = −8.7 (atoms relaxed under strains of about 1%, x along a and y in the plane of a and b). By those the crystal would be mechanically unstable. These numbers may be far off, and don't count as results."]}, "run_times": {"this_calculation": ["BLYP relaxation in a fixed cell for the elastic constants, 8 runs (16 atoms, 72 k-points): from 7 s (7 steps) to 23 s (10 steps) on 16 vCPUs, summing to 1.7 min."]}}